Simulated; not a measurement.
{"fragment": "Mo(OH)", "formula": "MoHO", "face": "Mo₃Si(110)", "about": "Part of a network of reactions for the thermal atomic layer deposition of Mo3Si on itself. The slab was cut from the crystal at rev-vdW-DF2's lattice (a = 4.891 Å), and is 6.7 Å thick, with its lowest 44% of atoms held and Si outermost. In rev-vdW-DF2 it had the lowest surface energy of 15 endings of 5 low-index faces that aren't polar, each in its smallest cell, at chemical potentials midway between those of the film's equilibria with its two neighbouring solids. In rev-vdW-DF2's tests of this slab with Cl, CO and an adatom, a finer k-mesh than the energies' moved an energy of adsorption by up to 0.008 eV (0.5%), a wider cell (where the site was the same) by 0.005 eV (0.3%), and more held layers by 0.05 eV (3.1%), where the percentages are of those energies' mean size.", "method": "Plane-wave PAW DFT. rev-vdW-DF2 made the structures and vibrations, from starts that learned potentials proposed, and r²SCAN+rVV10, optB88-vdW and RPBE are single points on those structures. optB88-vdW is close kin to rev-vdW-DF2, so their agreement shows little, and RPBE has no dispersion, so it binds large fragments too weakly. A star marks what is adsorbed. Each fragment is alone in its cell on a clean face, where a film that grows is crowded and rough. Energies are electronic, with no zero-point energy unless they say so. The slab is Mo48Si24, with its lowest 32 atoms held, in a cell of 1.35 nm² by 22.5 Å, with a dipole correction. Its k-mesh is 2×2 shifted for structures and 3×3 shifted for energies, which are extrapolated from a Gaussian smearing of 0.2 eV. Each energy had a search for lower electronic states. rev-vdW-DF2's also tested for a magnet, and the other methods have spin only where it found one. Free molecules and solids were relaxed in rev-vdW-DF2 too, in cells and meshes of their own, and each method has one cutoff for them and the slab. Atoms count as bonded within 1.22 times the sum of their covalent radii plus 0.1 Å, and hollows of different stacking aren't told apart. Wavenumbers are with the slab held still, so by the reduced mass the stretch of a bond to one of its atoms is too low, by up to about half where that atom is much the lighter.", "search": "The learned potential PET-MAD relaxed 40 starts, which were made by docking it at random sites. It then tried 16 changes to the lowest. Another learned potential relaxed 96 more starts. DFT relaxed 2 of the proposed structures.", "known_errors": ["Against 9 binding energies of H, O and small molecules on Ru, Rh and Ir, derived from measurements, the mean absolute error was 0.33 eV (29% of the mean size) in rev-vdW-DF2, 0.49 (43%) in r²SCAN+rVV10, 0.33 (29%) in optB88-vdW and 0.29 (25%) in RPBE. In rev-vdW-DF2, all of them were too strong. RPBE's error is mostly that of NH₃ and two alkanes, which it binds too weakly or not at all. In rev-vdW-DF2, 7 differences between them of over 0.2 eV (0.61 on average) were 25% off, and 100% had the right sign. So rev-vdW-DF2 missed our pass mark (0.2 eV and 25%, with differences under 50% off and 85% right in sign). Trends between faces are barely tested. No measured case had a halogen, a precursor or a large ligand, or was on Mo or a compound.", "In all 26 whole reactions that were checked against tabulated enthalpies (of metal halides, carbonyls and RuO₄), all four methods put the way from the gaseous precursor to the film too far uphill, by a mean 1.6 to 1.9 eV a molecule (47% to 57% of the mean size). Their spread doesn't show this error, and how it's shared among the steps is unknown.", "A random 75 early fragments were searched again, about three times as hard and from another seed. In rev-vdW-DF2 that found a state over 0.1 eV lower (3% of a mean formation energy) in 6 of them, by at most 0.8 eV. The larger ones among them had had about 50 to 65 starts on PET-MAD, where later ones have 112."], "formation_energy_eV": {"reaction": "Mo(solid) + H2O(g) → Mo(OH)* + 0.5 H2(g)", "rev-vdW-DF2": -0.15, "r²SCAN+rVV10": -0.13, "optB88-vdW": -0.21, "RPBE": -0.03, "range": "0.18 eV, 138% of their mean size (0.08 eV without RPBE)", "signs": "too near zero to tell"}, "in_rev-vdW-DF2": {"bonded": "Mo to 3 Mo and 3 Si", "bonds_to_the_slab_Å": {"Mo1–Mo(s)": [2.42, 2.92, 2.92], "Mo1–Si(s)": [2.56, 2.74, 2.74]}, "own_bonds_Å": {"Mo1–O2": 1.9, "O2–H3": 0.97}, "bader_charge_e": 0.22, "bader_charges_e": {"Mo1": 0.74, "O2": -1.09, "H3": 0.57}, "work_function_eV": {"clean": 4.7, "with_it": 4.62}, "d_band_centre_of_the_bonded_atoms_when_clean_eV": -0.36, "largest_move_of_a_slab_atom_Å": 0.15, "wavenumbers_cm-1": "45 77 95 166 191 334 422 644 3695", "poses_and_their_eV_above_it_on_the_structures_mesh": [["Mo to 3 Mo and 3 Si", 0.0], ["Mo to 3 Mo and 3 Si; O to 1 Si", 0.16]], "structure_Å": "Mo1 0.00 0.00 0.97; O2 0.11 0.11 2.86; H3 0.58 0.71 3.47; Mo(s) 0.60 -1.30 -1.57; Mo(s) -1.43 0.14 -1.58; Mo(s) 1.05 1.49 -0.63; Si(s) -1.33 2.23 0.09; Si(s) 2.54 -0.51 0.09; Si(s) -1.39 -1.96 0.06"}, "run_times": ["a search for a fragment's poses with the learned potential PET-MAD (75 atoms): 177 s on 16 vCPUs (AMD EPYC).", "relaxations with a learned potential, and not DFT (75 atoms): 12 s on one shared H100.", "rev-vdW-DF2 relaxation of a slab, 3 runs (72 to 75 atoms): 31 to 230 s each on 16 vCPUs (AMD EPYC).", "rev-vdW-DF2 single point on a slab, with a search for lower electronic states, 3 runs (72 to 75 atoms): 19 to 418 s each on 16 vCPUs (AMD EPYC).", "r²SCAN+rVV10 single point on a slab, with a search for lower electronic states, 2 runs (72 to 75 atoms): 95 to 226 s each on 16 vCPUs (AMD EPYC).", "optB88-vdW single point on a slab, with a search for lower electronic states, 2 runs (72 to 75 atoms): 30 to 73 s each on 16 vCPUs (AMD EPYC).", "RPBE single point on a slab, with a search for lower electronic states, 2 runs (72 to 75 atoms): 39 to 49 s each on 16 vCPUs (AMD EPYC).", "rev-vdW-DF2 force constants of an adsorbate by finite differences in the DFT code (75 atoms): 383 s on 16 vCPUs (AMD EPYC)."]}